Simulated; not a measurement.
{"property": "XPS core-level shifts at a defect", "host": "monoclinic ZrO₂", "formula": "ZrO2", "space_group": "P2_1/c", "defect": "Pd on a site of Zr", "symbol": "Pd_Zr(0)", "charge": 0, "series": ["Core-level shifts of Pd in monoclinic ZrO₂", "Core-level shifts of the host's atoms around a guest on a site of Zr in monoclinic ZrO₂"], "method": "Every value is calculated by DFT, and not measured, in the plane-wave PAW program VASP 6.6.1. The cell has 144 sites, on a lattice from r²SCAN in our DFT code, with one mean-value k-point, a cutoff of 410 eV and the PAW files O, Pd and Zr_sv. The start is the lowest state of this charge in an earlier search of many sites, shapes and spins, in r²SCAN and HSE06. Its relaxation is in the meta-GGA r²SCAN, as a closed shell. That state's bonds, charges and core levels are used to choose at most three atoms, within 5.5 Å of the defect. On that structure, r²SCAN, the screened hybrid HSE06 and the GGA PBEsol give each one's binding energy as the difference of two total energies (ΔSCF), without and with a whole core hole. Its electron leaves the cell, the valence electrons relax, and the atoms and the other core electrons are held. The hole has no spin, and there is no spin–orbit coupling. Such an energy holds a constant of the PAW file, so only its shift is given, from a reference in the same supercell. Our own code aligns each cell with the perfect one by its far atoms' core levels, and takes out the potential of a charged defect's images, as Kumagai and Oba's point charges (Phys. Rev. B 89, 195205) in the crystal's calculated static permittivity. Bader charges are from critic2, with the smooth valence density summed in the whole density's basins, so they can differ from all-electron ones. The warm-ups start from neutral atoms' density, which in a charged cell draws a harmless warning from VASP's mixer (BRMIX).", "definitions": "A positive shift is to a higher binding energy. It's that between two peaks of one sample, with one Fermi level, in the limit of few defects. A defect that moves the Fermi level also moves all the peaks together, which isn't counted. A charged defect's own potential is counted, with no screening by free carriers or by a nearby defect of the other sign. The initial-state part is from the Kohn–Sham core level in the ground state, and the screening part is the rest, which is negative where the electrons screen the hole better than at the reference. The final state is the one that an SCF with a closed shell reached, and there are no satellites, widths or intensities. Few atoms lie beside a dilute defect, so a shift doesn't show that its peak could be seen. A small v is a vacancy.", "lab_check": "This method missed its lab check, whose mark was a mean miss of 25%. On 36 shifts of a host's atom with one or two known bonds changed, r²SCAN's mean miss was 0.63 eV, or 56% of the measured shifts' mean size (59% in HSE06 and 52% in PBEsol). Of the 34 that were measured at 0.3 eV or more, it gave 33 the right sign and 1 almost no shift, but it gave the smaller shift of Si–H in silicon the wrong sign. All are lines of O, C, Si, Ge or As, so no metal's line was checked, and none was measured at a lone defect in a bulk crystal. They are of the same bond at a surface, at an interface or in a film, where its strain, screening and charge differ. Our shift was too large in 13 of the 14 where our defect was charged (mostly O–H), and too small in 15 of the 22 where it was neutral. On 6 shifts between two forms of a guest, mostly in heavily doped or implanted samples, r²SCAN's mean miss was 2.55 eV (89%), with every sign right. Most of that miss is from two shifts in SiO₂ between forms of opposite charge, which it made about 2.5 times too large.", "known_error": "In our tests in r²SCAN, a cell about twice as large moved 35 shifts at 16 charged defects by a mean 0.02 eV (1.5% of their mean size) and at most 0.08, and 12 shifts at 6 neutral ones by a mean 0.04 eV (6%) and at most 0.15, at a deep defect in silicon. A cutoff of 600 eV with harder PAW files for the light elements moved 20 shifts by a mean 0.01 eV (0.7%). Like atoms' core levels in the perfect cells differ by up to 0.04 eV, and mostly by under 0.01, so a shift of under 0.1 eV means little. Searching 47 defects again, with three times the random moves, found a state that was over 0.1 eV lower at 5 of their 154 stable charges (3%), all in oxides.", "lines": [{"line": "Pd 3d", "atom": "Pd1", "which": "the defect's own Pd", "neighbours_in_r²SCAN": "6 O at 1.96 to 2.15 Å", "Bader_charge_in_r²SCAN_e": 1.45, "against": "the line of Pd_Zr(-2) in the same crystal", "note": "With the hole the lowest empty level lies only 0.16 eV in PBEsol above the highest filled one, at this k-point. So some charge may have fallen towards that hole, or another final state may lie close by, and this shift is less sure.", "shift_eV": {"r²SCAN": 3.09, "HSE06": 3.4, "PBEsol": 2.85}, "agreement_between_methods": "The three methods agree on the sign. They span 0.55 eV, or 18% of their mean size.", "parts_in_r²SCAN_eV": {"initial_state": 3.84, "screening": -0.75}, "alignment_and_images_included_in_r²SCAN_eV": 0.32, "reference_sites_in_r²SCAN": [{"neighbours": "4 O at 1.97 to 2.05 Å", "Bader_charge_e": 0.89}]}, {"line": "O 1s", "atom": "O3", "which": "the O whose bonds the defect changes most, or one of several such, which is on or near a site of its own, 2.0 Å from the nearest part of the defect", "neighbours_in_r²SCAN": "1 Pd at 1.96 Å and 2 Zr at 2.09 to 2.12 Å", "Bader_charge_in_r²SCAN_e": -1.07, "against": "the line of O on the same kind of site in the perfect crystal", "shift_eV": {"r²SCAN": 0.48, "HSE06": 0.55, "PBEsol": 0.48}, "shift_from_the_mean_line_of_all_its_sites_eV": {"r²SCAN": 0.25, "HSE06": 0.3, "PBEsol": 0.25}, "agreement_between_methods": "The three methods agree on the sign. They span 0.07 eV, or 14% of their mean size.", "parts_in_r²SCAN_eV": {"initial_state": 0.98, "screening": -0.5}, "alignment_and_images_included_in_r²SCAN_eV": -0.05, "reference_sites_in_r²SCAN": [{"share": 0.5, "neighbours": "4 Zr at 2.15 to 2.27 Å", "Bader_charge_e": -1.36, "shift_from_the_mean_eV": 0.22}, {"is_this_atom's": true, "share": 0.5, "neighbours": "3 Zr at 2.05 to 2.16 Å", "Bader_charge_e": -1.3, "shift_from_the_mean_eV": -0.22}]}, {"line": "O 1s", "atom": "O8", "which": "of the O at and around the defect, the one with the largest negative initial-state shift, which is on or near a site of its own, 2.9 Å from the nearest part of the defect", "neighbours_in_r²SCAN": "3 Zr at 2.07 to 2.13 Å", "Bader_charge_in_r²SCAN_e": -1.29, "against": "the line of O on the same kind of site in the perfect crystal", "shift_eV": {"r²SCAN": -0.65, "HSE06": -0.69, "PBEsol": -0.63}, "shift_from_the_mean_line_of_all_its_sites_eV": {"r²SCAN": -0.43, "HSE06": -0.45, "PBEsol": -0.4}, "agreement_between_methods": "The three methods agree on the sign. They span 0.06 eV, or 9% of their mean size.", "parts_in_r²SCAN_eV": {"initial_state": -0.64, "screening": -0.01}, "alignment_and_images_included_in_r²SCAN_eV": -0.05, "reference_sites_in_r²SCAN": [{"is_this_atom's": true, "share": 0.5, "neighbours": "4 Zr at 2.15 to 2.27 Å", "Bader_charge_e": -1.36, "shift_from_the_mean_eV": 0.22}, {"share": 0.5, "neighbours": "3 Zr at 2.05 to 2.16 Å", "Bader_charge_e": -1.3, "shift_from_the_mean_eV": -0.22}]}], "structure_in_r²SCAN": {"shape": "One Pd lies 0.30 Å from a 7-fold site of Zr, with 6 O at 1.96 to 2.15 Å.", "largest_force_eV_per_Å": 0.03, "nearest_and_most_shifted_atoms": {"columns": "atom, x, y and z (Å from the defect's middle), Bader charge (e), and initial-state shift (eV; O 1s, Pd 3d and Zr 3d) from its own site in the perfect crystal, or for one of the defect's own atoms from its reference", "rows": ["Pd1 0.000 0.000 0.000 +1.45 +3.84", "O2 -1.690 0.992 -0.048 -1.09 +0.69", "O3 -0.708 -0.796 -1.647 -1.07 +0.98", "O4 1.098 1.425 -0.969 -1.19 +0.61", "O5 -1.005 -1.510 0.942 -1.12 +0.43", "O6 1.610 -1.179 -0.660 -1.21 +0.35", "O7 0.753 1.212 1.615 -1.21 +0.18", "O8 1.402 -1.352 2.099 -1.29 -0.64", "Zr9 -2.461 0.347 -1.968 +2.66 +0.03", "Zr10 0.533 -2.320 -2.349 +2.66 +0.10", "Zr11 2.755 0.311 -1.948 +2.66 +0.04", "Zr12 2.293 2.441 0.693 +2.66 -0.02", "O13 -1.209 1.804 -2.686 -1.30 +0.02", "Zr14 2.302 -2.700 0.716 +2.67 -0.10", "Zr15 -0.295 -2.234 2.884 +2.65 -0.20", "O16 3.520 1.007 -0.075 -1.30 +0.05", "Zr17 1.892 0.263 3.294 +2.66 -0.21"]}, "references": {"Pd_Zr(-2)": "One Pd lies 0.79 Å from a 7-fold site of Zr, with 4 O at 1.97 to 2.05 Å."}, "primitive_cell_Å": ["5.1534 0.0000 -0.0098", "0.0000 5.2249 0.0000", "-0.8617 0.0000 5.2606"], "supercell_matrix": [[-1, -2, -1], [1, -2, 1], [-2, 1, 1]], "nearest_image_Å": 12.5}, "run_times": ["r²SCAN relaxation in VASP, with core levels and a triplet's single point, 2 runs (144 atoms): 1,330 to 1,816 s each on 16 vCPUs (AMD EPYC).", "r²SCAN relaxation of the perfect cell in VASP, with core levels and Bader charges (144 atoms): 405 s on 16 vCPUs (AMD EPYC).", "r²SCAN single point in VASP, and its Bader charges in critic2, 3 runs (144 atoms): 165 to 312 s each on 16 vCPUs (AMD EPYC, Intel Xeon).", "r²SCAN single points without a core hole and with each, in VASP, from a semilocal warm-up, 3 runs (144 atoms): 302 to 995 s each on 16 vCPUs (AMD EPYC).", "HSE06 single point without a core hole, in VASP, from a semilocal warm-up, 3 runs (144 atoms): 1,042 to 1,351 s each on 16 vCPUs (AMD EPYC, Intel Xeon).", "HSE06 single point with a core hole, in VASP, from a semilocal warm-up, 6 runs (144 atoms): 862 to 1,428 s each on 16 vCPUs (AMD EPYC, Intel Xeon).", "PBEsol single points without a core hole and with each, in VASP, from a semilocal warm-up, 3 runs (144 atoms): 313 to 1,218 s each on 16 vCPUs (AMD EPYC, Intel Xeon).", "PBEsol single point without a core hole, in VASP, from a semilocal warm-up (144 atoms): 140 s on 16 vCPUs (AMD EPYC)."]}